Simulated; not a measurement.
{"formula": "Bi3MnO6", "space_group": "Cmc2_1", "property": "magnetic ground state among collinear orders", "method": {"name": "r²SCAN+U (U = 1.7 eV on Mn)", "program": "dft", "known_error": "On oxides and halides with a U in our tests, it told rightly whether a magnet has a net moment or is an antiferromagnet in 158 of 184, missed measured ordered moments by 0.3 μB on average, and gave an order to 10 of 11 that really have none. Its competing phases and elements may have used any of our builds. Put on one zero, their energies agreed within 0.13 meV per atom in nine of ten, but about one magnetic run in fifty ended in another state."}, "notes": ["The moments are spins alone, and a site's is that within a sphere whose radius is about 0.4 of its atom's shortest bond.", "A label such as O1 counts that element's sites, in the structure's order.", "The values with spin–orbit coupling rest on a further run, with no atom moved and the spins started along c. All the others leave it out.", "In our tests on oxides, the gap in r²SCAN with a U missed measured ones by 0.5 eV on average, and was about as often too wide as too narrow."], "caution": "Some of these results are doubtful; see the notes after them.", "values": {"magnetic_order": "ferromagnetic", "kind_of_order_is_decided_in_this_method": false, "net_moment_μB_per_formula_unit": 4.0, "magnetisation_T": 0.31, "site_moments_μB": {"Mn": 3.28, "O1": -0.03}, "with_spin_orbit": {"sizes_of_spin_moments_μB": {"Mn": 3.28}, "net_spin_moment_μB_per_formula_unit": 3.99}, "without_it_on_the_same_k_points": {"sizes_of_spin_moments_μB": {"Mn": 3.28}, "net_spin_moment_μB_per_formula_unit": 4.0}, "list_of_orders": [{"order": "parallel spins", "energy_meV_per_magnetic_atom": 0}, {"order": "spins opposed in none of the Mn–Mn pairs at 3.95 Å, half at 6.22 Å and half at 7.45 Å", "energy_meV_per_magnetic_atom": 0.6}, {"order": "spins opposed in none of the Mn–Mn pairs at 3.95 Å, all at 6.22 Å and all at 7.45 Å", "energy_meV_per_magnetic_atom": 1.2}, {"order": "spins opposed in half of the Mn–Mn pairs at 3.95 Å, half at 6.22 Å and none at 7.45 Å", "energy_meV_per_magnetic_atom": 3.5}, {"order": "spins opposed in all of the Mn–Mn pairs at 3.95 Å, all at 6.22 Å and none at 7.45 Å", "energy_meV_per_magnetic_atom": 6.7}]}, "structure": {"cell": {"a": 9.626, "b": 11.362, "c": 5.462}, "sites": [["Bi", "4a", 0, 0.101, 0], ["Bi", "8b", 0.2073, 0.3711, 0.017], ["Mn", "4a", 0, 0.3746, 0.5066], ["O", "4a", 0, 0.2842, 0.7898], ["O", "4a", 0, 0.4724, 0.2079], ["O", "8b", 0.1408, 0.0238, 0.7382], ["O", "8b", 0.1666, 0.2852, 0.367]], "relaxed_in": "r²SCAN+U (U = 1.7 eV on Mn)", "starting_structure": "a calculated one from the Alexandria database"}, "ground_state": {"method": "r²SCAN+U", "program": "dft", "energy_above_hull_meV_per_atom": 75}, "notes_on_the_results": {"notes": ["By their coarse meshes of k-points, the list's energies can be several meV off.", "The magnetic order is undecided, since the lowest states are too close to rank with confidence. One of them has opposed spins and no net moment, and the values are for another. The pairs that O bridges at over 140° are Mn–O–Mn at 3.95 Å (157°).", "This is the lowest state found from nine collinear starts. The list's distances and energies, per Mn, are from rougher runs with fewer k-points, on the structure relaxed from parallel spins. With the full k-points, and relaxed only where that promised a gain, the best other state lies 0.6 meV per Mn higher. The gap depends on the order: in r²SCAN+U and on the same k-points, another state, with opposed spins and no net moment, has a gap that is 0.18 eV wider. In the rougher runs, an opposed order at +3.9 meV per Mn has a gap in r²SCAN+U that is 0.32 eV wider than parallel spins'. The list leaves out further states, from +3.9 up.", "The electrons with a U may settle in several states, and this is the lowest that a search found in this cell."]}}